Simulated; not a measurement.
{"formula": "Cs5NpS6", "space_group": "C2/m", "property": "effective masses", "method": {"name": "r²SCAN+rVV10 without spin–orbit coupling or phonons, as the bare bands' conductivity masses, averaged over each edge's carriers at 300 K", "program": "The DFT code and BoltzTraP2 26.3.1"}, "notes": ["A carrier's mass is the harmonic mean over directions.", "The distance to the next band is the least at one k-point, among the states within 0.1 eV of the edge.", "A density-of-states mass gives the effective density of states at 300 K, and can lie under the conductivity mass where a band isn't parabolic.", "Values are capped at 50 mₑ. A heavier mass is only rough, and the interpolation's noise can make it far too light.", "In reality an actinide's 5f bands are much changed by spin–orbit coupling and by correlation, which are left out, so the figures for any edge that is made of them are only a rough guide.", "Coordinates of k are in the reciprocal axes of the conventional cell.", "The remaining notes are on the crystal's structure and ground state.", "With spin–orbit coupling a gap in r²SCAN+rVV10 is usually too narrow, so it needn't be nearer the real one than the gap without."], "caution": "Some of these results are doubtful; see the notes after them.", "structure": {"cell": {"a": 8.311, "b": 13.914, "c": 7.864, "beta": 110.07}, "sites": [["Cs", "2a", 0, 0, 0], ["Cs", "4g", 0, 0.3171, 0], ["Cs", "4h", 0, 0.1617, 0.5], ["Np", "2d", 0, 0.5, 0.5], ["S", "4i", 0.3245, 0, 0.7029], ["S", "8j", 0.1903, 0.3724, 0.6937]], "relaxed_in": "r²SCAN+rVV10", "starting_structure": "a calculated one from the Alexandria database"}, "values": {"electron_mass_mₑ": "over 50", "electron_masses_by_direction_mₑ": {"at 7° from c": "over 50", "along b": "over 50", "at 7° from the normal to the bc plane": "over 50"}, "electron_density_of_states_mass_mₑ": 29, "effective_density_of_conduction_states_at_300_K_per_cm3": 3.9e+21, "conduction_bottom_at": "zone-boundary point k = (0, 1, 0.5)", "distance_to_the_next_conduction_band_eV": 0.39, "hole_mass_mₑ": 4.2, "hole_masses_by_direction_mₑ": {"at 7° from [10−1]": 2.6, "at 4° from [101]": 5.0, "along b": 8.0}, "hole_density_of_states_mass_mₑ": 8.7, "effective_density_of_valence_states_at_300_K_per_cm3": 6.4e+20, "valence_top_at": "zone-boundary point k = (0.5, 0.5, −0.5)", "distance_to_the_next_valence_band_eV": 0.0}, "ground_state": {"method": "r²SCAN+rVV10", "program": "dft", "energy_above_hull_meV_per_atom": 108, "magnetic_order": "none"}, "notes_on_the_results": {"notes": ["The conduction band comes within 0.02 eV of its bottom at the zone-boundary point k = (0.5, 0.5, −0.5) too.", "Electrons, whose edge lies at the zone-boundary point k = (0, 1, 0.5): 1600 mₑ at 7° from c, 4700 along b and 5000 at 7° from the normal to the bc plane, with a harmonic mean of 2900. Their band comes within 0.02 eV of that edge at the zone-boundary point k = (0.5, 0.5, −0.5), where the gap counts as direct. Their density-of-states mass, with all bands and valleys, is 28.8 mₑ. At the edge's own wavevector, the next band lies 0.45 eV higher. Among the states within 0.1 eV of the edge, that vertical distance falls to about 0.39 eV.", "The gap of these bands, 0.62 eV, is well under HSE06's with spin–orbit coupling, 1.49, so their edges may be other states than the real ones, or have other shapes.", "The remaining notes are on the crystal's structure and ground state.", "At its size, the gap in r²SCAN+rVV10 is typically 20 to 40% too narrow, by our tests, and can be under half the real one."], "on_the_method": {"known_error": "We have no test on bands as narrow as its electrons' and holes', whose masses depend strongly on the functional, and whose real carriers often hop as small polarons."}}, "run_times": {"this_property": ["r²SCAN+rVV10 single point with band energies, 5 runs (12 atoms, 4×4×4 k-mesh): from 22 s (bands at 320 k-points) to 81 s (bands at 282 k-points) on 16 vCPUs, summing to 4.4 min.", "BoltzTraP2, band interpolation and Boltzmann transport (12 atoms, 7 bands, 562 irreducible k-points): 5 s on 4 vCPUs (AMD EPYC).", "Together these used 71 vCPU-minutes."]}}